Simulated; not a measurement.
{"formula": "BiMnO2Cl", "space_group": "P2_1/m", "property": "relaxed structure and formation energy", "method": {"name": "r²SCAN+U+rVV10 (U = 1.7 eV on Mn)", "program": "dft", "known_error": "On oxides and halides with a U in our tests, it missed measured formation enthalpies by 0.03 eV per atom and volumes by 2% on average. Its competing phases and elements may have used any of our builds. Put on one zero, their energies agreed within 0.13 meV per atom in nine of ten, but about one magnetic run in fifty ended in another state."}, "notes": ["A learned potential took the relaxation's first steps, and DFT finished it. No distortion of lower symmetry was looked for, except any that an order of spins or orbitals brings, so the crystal may be unstable against one.", "The values with spin–orbit coupling rest on a further run, with no atom moved and the spins started along c. All the others leave it out. In our tests on four compounds of Pb, formation energies lay 0.12 eV per atom below measured enthalpies on average without the coupling, and 0.03 below with it.", "The hull is built from a list of measured and predicted phases of these elements, in the same method. Most of those were relaxed by a learned potential and then loosely by DFT, which in a few left the potential's cell as it was.", "The energies of the metals with a U, and of O₂, F₂ and Cl₂, each have a shift that is fitted to measured formation enthalpies.", "A label such as O1 counts that element's sites, in the structure's order.", "The formation energy is relative to rhombohedral Bi, Mn's fitted energy, O₂'s fitted energy and Cl₂'s fitted energy.", "Our list of phases has no other structure of this formula, so none was compared.", "Its gap is called direct or indirect in the zone of the magnetic cell, which is twice as large as the crystal's primitive cell and folds its bands.", "In our tests on oxides, the gap in r²SCAN with a U missed measured ones by 0.5 eV on average, and was about as often too wide as too narrow.", "With spin–orbit coupling a gap in r²SCAN+U+rVV10 is usually too narrow, so it needn't be nearer the real one than the gap without.", "r²SCAN+U+rVV10 can choose the wrong magnetic order, or give one to a crystal that really has none."], "caution": "Some of these results are doubtful; see the notes after them.", "values": {"formation_energy_eV_per_atom": -1.653, "energy_above_hull_meV_per_atom": 29, "band_gap_eV": 3.0, "gap_is_direct": false, "least_direct_gap_eV": 3.03, "density_g_per_cm3": 6.21, "volume_Å3_per_atom": 17.72, "magnetic_order": "antiferromagnetic", "kind_of_order_is_decided_in_this_method": true, "net_moment_μB_per_formula_unit": 0.0, "formation_energy_with_spin_orbit_eV_per_atom": -1.57, "band_gap_with_spin_orbit_eV": 2.77, "dimensions_of_bonding": 2, "is_polar": false, "nearest_neighbours_Å": {"Mn–O": 2.11, "Bi–O": 2.12, "Mn–Cl": 2.46}, "neighbours": {"Bi": "4 O (1 at 2.12, 1 at 2.24 and 2 at 2.26 Å) and 3 Cl (2 at 3.17 and 1 at 3.35 Å)", "Mn": "4 O (1 at 2.11, 2 at 2.17 and 1 at 2.22 Å) and 1 Cl at 2.46 Å [distorted MnO₄Cl square pyramid]", "O1": "3 Mn (1 at 2.11 and 2 at 2.17 Å) and 1 Bi at 2.12 Å", "O2": "1 Mn at 2.22 Å and 3 Bi (1 at 2.24 and 2 at 2.26 Å)", "Cl": "1 Mn at 2.46 Å and 3 Bi (2 at 3.17 and 1 at 3.35 Å)"}, "shortest_distances_of_other_pairs_Å": {"Mn–Mn": 3.14, "Bi–Mn": 3.37, "Bi–Bi": 3.64}, "lowest_mixture_of_other_formulas": [{"formula": "BiOCl", "space_group": "P4/nmm", "share_of_atoms": 0.6, "formation_energy_eV_per_atom": -1.484, "structure_is_from": "the Materials Project"}, {"formula": "MnO", "space_group": "Fm-3m", "share_of_atoms": 0.4, "formation_energy_eV_per_atom": -1.976, "structure_is_from": "the Materials Project"}], "energy_above_that_mixture_meV_per_atom": 29}, "structure": {"cell": {"a": 5.918, "b": 4.069, "c": 7.438, "beta": 81.51}, "sites": [["Bi", "2e", 0.2022, 0.25, 0.1025], ["Mn", "2e", 0.1301, 0.25, 0.6083], ["O", "2e", -0.0042, 0.25, 0.3607], ["O", "2e", 0.9623, 0.25, 0.8963], ["Cl", "2e", 0.5181, 0.25, 0.6895]], "relaxed_in": "r²SCAN+U+rVV10 (U = 1.7 eV on Mn)", "before_relaxation": {"source": "a calculated one from the Alexandria database", "space_group": "P2_1/m", "cell": {"a": 6.438, "b": 4.176, "c": 7.534, "beta": 90.36}, "sites": [["Bi", "2e", 0.1946, 0.25, 0.118], ["Mn", "2e", 0.1026, 0.25, 0.6322], ["O", "2e", 0.0158, 0.25, 0.3611], ["O", "2e", 0.956, 0.25, 0.8939], ["Cl", "2e", 0.4656, 0.25, 0.7352]]}}, "notes_on_the_results": {"notes": ["The crystal's relaxation moved far from the starting structure.", "Through its 4 O and 3 Cl, Bi shares edges with 6 Bi and 3 Mn, and corners with 3 Mn. Through its 4 O and 1 Cl, Mn shares edges with 3 Bi and 2 Mn, and corners with 3 Bi and 2 Mn (Mn–O–Mn 140°).", "The strongest bonds, judged by their lengths, form layers, and the shortest contact between those is Bi–Cl at 3.17 Å. The longer bonds between the layers would make it count as three-dimensional if all were about 0.1 Å shorter, so calling it layered says little about how firmly the layers hold.", "In its magnetic order, a distortion strains the crystal by up to 0.2% and shifts atoms by up to 0.01 Å, which is averaged out in the structure that is given.", "Occupations of the d shells' natural orbitals, out of 1 for each spin, with U = 1.7 eV on Mn: Mn, majority 1.00 × 2, 0.99 × 3 and minority 0.09, 0.06, 0.04 × 2, 0.03."]}, "run_times": {"relaxation_and_ground_state": ["The learned potential PET-OMat, first guess at the structure, which DFT may not use (10 atoms): 11 s on 4 vCPUs (AMD EPYC).", "r²SCAN+U+rVV10 single point, 7 runs (10 atoms, spin-polarised): from 15 s (60 k-points, light settings) to 31 s (64 k-points, light settings) on 4 vCPUs (Intel Xeon), summing to 2.3 min.", "r²SCAN+U+rVV10 single point, 17 runs (spin-polarised, light settings): from 4 s to 24 s (both of those: 10 atoms, 144 k-points) on 16 vCPUs, summing to 2.9 min.", "r²SCAN+U+rVV10 relaxation, 4 runs (spin-polarised): from 13 s (10 atoms, 48 k-points, 11 steps) to 28 s (20 atoms, 105 k-points, 5 steps) on 16 vCPUs, summing to 74 s.", "r²SCAN+U+rVV10 single point with band energies, 3 runs (20 atoms, spin-polarised): from 12 s (24 k-points, bands at 15 k-points) to 54 s (105 k-points, bands at 113 k-points) on 16 vCPUs, summing to 79 s.", "r²SCAN+U+rVV10+SOC single point with band energies, 2 runs (20 atoms, 24 k-points): 49 s (with a search for the band edges over many further k-points) and 50 s (bands at 15 k-points) on 16 vCPUs (Intel Xeon).", "Together these used 2.1 vCPU-hours."]}}